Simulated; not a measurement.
{"formula": "AgZnInTe3", "space_group": "Cm", "property": "large polarons", "method": {"name": "r²SCAN+rVV10, by Fröhlich's model and Feynman's solution of it, from the band masses, the Born charges and the vibrations at Γ, with the response to a field in r²SCAN", "program": "dft", "known_error": "In our tests on six simple semiconductors and halides, the electrons' coupling lay within 20% of the value that follows from measurements in five (listed by Devreese, arXiv:cond-mat/0004497) and was half of it in CuCl (whose measured phonon we took from memory), and holes, edges of d or f bands and compounds of Pb, Bi or Po weren't tested."}, "notes": ["Spin–orbit coupling is left out. Where an edge is made of the levels of In or Te, other than s levels, it can change that carrier's mass severalfold, and the other values change with the mass.", "Masses are in electron masses, at the polar phonons' energy from each band edge, and α is the Fröhlich coupling. The model leaves out short-range forces, which can trap a carrier whatever its α.", "Here k is in the reciprocal vectors of the cell that is given.", "The remaining notes are on the crystal's structure and ground state.", "r²SCAN+rVV10 puts Cu's and Ag's filled d levels too high, so such a compound's gap is typically 0.6 to 1.1 eV too narrow, and can close.", "With spin–orbit coupling a gap in r²SCAN+rVV10 is usually too narrow, so it needn't be nearer the real one than the gap without."], "caution": "Some of these results are doubtful; see the notes after them.", "structure": {"cell": {"a": 14.823, "b": 4.45, "c": 6.367, "beta": 115.52}, "sites": [["Ag", "2a", 0, 0, 0], ["Zn", "2a", 0.3389, 0, 0.3382], ["In", "2a", 0.6688, 0, 0.6552], ["Te", "2a", 0.1746, 0, 0.9364], ["Te", "2a", 0.4945, 0, 0.2489], ["Te", "2a", 0.8377, 0, 0.5656]], "relaxed_in": "r²SCAN+rVV10", "starting_structure": "a calculated one, made by putting other elements into a structure from the Materials Project or the Crystallography Open Database and relaxing it with the learned potential PET-OMat"}, "values": {"electron_frohlich_coupling": 0.17, "electron_polaron_binding_meV": 3.6, "electron_polaron_mass_m_e": 0.085, "hole_frohlich_coupling": null, "hole_polaron_binding_meV": null, "hole_polaron_mass_m_e": null, "mean_longitudinal_polar_phonon_meV": 21}, "ground_state": {"method": "r²SCAN+rVV10", "program": "dft", "energy_above_hull_meV_per_atom": 14, "magnetic_order": "none"}, "notes_on_the_results": {"notes": ["ε∞ is 9.14 and ε₀ is 11.6, and 1/ε∞ − 1/ε₀, as a mean over directions, is 0.0235. The longitudinal polar modes that screen most lie between 17 and 25 meV.", "Electrons, at Γ: the conductivity mass is 0.082, and α uses ⟨√m⟩² = 0.080. Summed over the polar modes, α is 0.17, and with a mean phonon of 21 meV the length √(ħ/2mω) is 47.3 Å. The polaron is bound by 3.6 meV, and its mass is 0.085.", "Holes, at Γ: the conductivity mass is 0.31, and α uses ⟨√m⟩² = 0.44. Summed over the polar modes, α is 0.38, and with a mean phonon of 22 meV the length √(ħ/2mω) is 20.0 Å. The polaron is bound by 8.3 meV, and its mass is 0.35. With the band's anisotropy, the coupling adds to the polaron's mass, to first order, as α = 0.68 would in a round band. By direction and band, the masses run from about 0.071 to 19 or more, so one mass stands for them only roughly. The conductivity mass and the polaron's mass are unsure, since they depend on how the band is interpolated and averaged between the calculated directions. None of these numbers for the holes counts as a value, since in r²SCAN+rVV10 another valley at a point near k = (0.17, 0, 0), or a flat stretch of the band, lies within 0.05 eV of their edge, and the model leaves that out.", "Each band within 0.12 eV of an edge is calculated out to 0.4 Å⁻¹ from it, and interpolated smoothly between the calculated directions. The conductivity mass is from the carriers' mean squared speed in those bands, by Boltzmann's weights. Their kT is set to two fifths of the phonons' energy, so that a parabolic band's current would be carried at that energy.", "For the coupling and the range of masses, a band is taken as a parabola in each direction, which understates α and the polaron's mass where it flattens further out. Where it doesn't reach the phonons' energy, the parabola is fitted where it comes nearest to that, and is rough. In the coupling, a split-off band counts by its Boltzmann factor at 300 K, or is left out if it's over 0.04 eV away and flat in some direction. A polaron's mass is the conductivity mass times the factor that Feynman's whole solution gives for the ellipsoid that best fits its band.", "With so narrow a calculated gap, ε∞ and a light band's mass can be far off, and the polarons' values with them."]}, "run_times": {"this_property": ["r²SCAN+rVV10 finite-difference Γ-point phonons with their ground state (6 atoms, 192 k-points): 8 s on one H100 GPU.", "r²SCAN DFPT permittivity and Born charges with their ground state (6 atoms, 192 k-points, further k-points of its own for the field's response): 6 s on one H100 GPU.", "r²SCAN+rVV10 single point with band energies (6 atoms, 135 k-points, bands at 105 k-points): 11 s on 16 vCPUs (AMD EPYC).", "r²SCAN+rVV10 single point with band energies, 12 runs (6 atoms, 135 k-points): from 14 s (bands at 5 k-points) to 71 s (bands at 11 k-points) on 4 vCPUs, summing to 5.2 min.", "Together these used 24 vCPU-minutes and 14 s of an H100."]}}